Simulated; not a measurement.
{"formula": "MgHgSn2As4", "space_group": "I-4", "property": "point defect", "of": {"defect": "Sn vacancy", "site": ["Sn", "2d", 0, 0.5, 0.75]}, "method": {"name": "r²SCAN+rVV10 supercell at one k-point, searched from several starting structures in PBEsol, corrected for its size, and set against HSE06's band edges", "program": "VASP 6.6.1, with our DFT code for the band edges and the permittivity, and pydefect 0.10.1 for the correction"}, "notes": ["Charges from +2 to −4 were calculated, in a supercell of 48 atoms whose images lie 11.3 Å apart. There, at one mean-value k-point, away from Γ, VASP relaxed 46 defect structures with PBEsol, and then, with r²SCAN+rVV10, the best at each charge that the defect held. A relaxation stops, often at its first step in the second functional, once it is predicted to gain under 4 meV more in the first or 8 meV in the second, and that gain is counted. One that runs out of steps may have up to 50 meV left. The size correction (after Kumagai and Oba) uses a static permittivity of 15.8 to 17.1 by axis, from our DFT code's perturbation theory with r²SCAN. That functional gives this crystal a direct gap of only 0.19 eV, so the permittivity is a rough one, from a coarse k-mesh that avoids the points of high symmetry. Of two sites it is on the one that is lowest at a charge of −4, by 0.22 eV in PBEsol. Its other charges were started only there, and on another site its levels may differ.", "The remaining notes are on the crystal's structure and ground state.", "The ground state's two gaps alone don't show whether spin–orbit coupling has inverted the bands."], "caution": "Some of these results are doubtful; see the notes after them.", "values": {"host_band_gap_eV": 0.46, "stable_charges": [2, 0], "transition_levels": [{"charges": "+2/0", "above_valence_band_eV": 0.05, "below_conduction_band_eV": 0.4}], "formation_energy_with_fermi_level_at_valence_band_top_eV": {"+2": 1.52, "+1": 1.72, "0": 1.62, "-1": 2.53, "-2": 3.38}, "formation_energy_with_fermi_level_in_mid_gap_eV": 1.62, "growth_for_these_energies": {"favours_the_defect": "most", "chemical_potentials_from_elements_at_0_K_eV": {"Sn": -0.16}, "in_equilibrium_with": ["the phases into which the crystal would decompose, in its place", "solid MgSnAs₂ from the Materials Project", "solid MgAs₄ from the Materials Project", "solid SnAs (structure by analogy)"]}, "capture_of_a_carrier": {"charge_before": 2, "captures": "electron", "zero_phonon_line_eV": 0.26, "relaxation_energy_eV": 0.5, "mean_phonon_energy_meV": 13, "huang_rhys_factor": 39.6, "classical_barrier_to_nonradiative_capture_eV": 0.03, "emission_peak_if_radiative_eV": null, "emission_width_at_300_K_eV": null}}, "structure": {"cell": {"a": 6.095, "c": 11.921}, "sites": [["Mg", "2a", 0, 0, 0], ["Hg", "2c", 0, 0.5, 0.25], ["Sn", "2b", 0, 0, 0.5], ["Sn", "2d", 0, 0.5, 0.75], ["As", "8g", 0.2467, 0.2518, 0.8766]], "relaxed_in": "r²SCAN+rVV10", "starting_structure": "a calculated one from the Open Quantum Materials Database"}, "ground_state": {"method": "r²SCAN+rVV10", "program": "our DFT code", "energy_above_hull_meV_per_atom": 13, "magnetic_order": "none"}, "notes_on_the_results": {"notes": ["Aligned by the mean electrostatic potential, HSE06's valence-band top lies 0.15 eV below r²SCAN+rVV10's, and its conduction-band bottom 0.15 eV above r²SCAN+rVV10's, whose gap is 0.16 eV with the supercell's settings. These values leave out spin–orbit coupling, which narrows the ground state's gap by 0.09 eV. Unless it is said below, a deep level stays put while those edges move, so its depth changes by that edge's shift.", "The level (+2/0) takes more than one electron at once (negative U), and there the charge +1 lies 0.14 eV higher. No negative state was found to be stable in the gap (though the crossing (0/−1) lies only 0.45 eV inside the conduction band).", "At a charge of 0, one As atom nearby moves 2.5 Å, into the empty site, and then has 3 As at 2.49 Å. At a charge of +2, one As atom nearby moves 2.4 Å, into the empty site, and then has 3 As at 2.48 Å.", "These energies put the crystal 13 meV per atom above its competing phases of other formulas, which is within the functional's error, so it is taken as level with them, which narrows the chemical potentials' range or fixes them.", "At a charge of +2 the defect can capture an electron from the conduction-band bottom, which frees 0.26 eV. The atoms then move, by 10.6 amu^½ Å in mass-weighted distance, and give 0.50 eV to phonons, which is more than that, so it gives off no light. Of that relaxation, 0.03 eV is the correction for the cell's size, mostly for the ions' polarisation beyond it. The motion and its forces are only those within the cell. By the forces that set off that motion, the phonons' mean energy is 13 meV, and so the Huang–Rhys factor is 40. The two states' parabolas cross 0.03 eV up, which is the classical barrier to capture without light. Any error in HSE06's gap passes into these energies. This capture is at the level (+2/+1), 0.19 eV above the valence-band top and 0.26 eV below the conduction-band bottom. That isn't among the levels above, since the state at a charge of +1 misses being stable by 0.14 eV where it comes nearest. In that state, with one unpaired electron and 42% of the atoms' spin on one Sn and two As, one As atom nearby moves 2.5 Å, into the empty site, and then has 3 As at 2.46 to 2.49 Å. Stiff modes rule the phonons' mean energy, so the Huang–Rhys factor is a lower bound. In our tests in GaN, this method's emission peaks were 0.15 to 0.9 eV too low.", "At a charge of −2 or above, the vacancy's holes can bond the anions around it in many ways. So further starting structures brought those anions together, or moved one towards the empty site. The most promising new structures, if any, were also relaxed in r²SCAN+rVV10, and count where it finds them clearly lower. A still lower one isn't ruled out. That near the valence-band top, and at so high a charge, (+2/0) may not lie in the gap at all, given the error of the correction for the cell's size.", "With the Fermi level at the valence-band top, the formation energy is 4.92 eV at a charge of −3 and 5.91 eV at −4. By these runs those charges are never stable, and in a larger cell the defect may not keep them.", "The level (+2/0) lies inside r²SCAN's own valence band, and would leave the gap if it moved with that edge to HSE06's. At a charge of 0 and +2 it has in effect become As on Sn's site beside a vacancy of As. No barrier to that change was calculated, so a plain vacancy may persist, with other levels. Only the nearest neighbours are listed, so longer bonds may be left out.", "The remaining notes are on the crystal's structure and ground state.", "In r²SCAN+rVV10, a gap as narrow as this crystal's is often half the real one, or less."], "on_the_method": {"known_error": "This sort of defect wasn't checked systematically, but donors' levels deeper than 0.1 eV were 0.4 eV from measured ones on average, and anion vacancies' 0.6 eV; formation energies were 0.5 eV off for Schottky and Frenkel pairs, nearly all in halides, and a like calculation of neutral oxygen vacancies was 0.8 eV off."}}, "run_times": {"this_property": ["Our DFT code, r²SCAN single point, 2 runs (8 atoms): 10 s (4×4×4 k-mesh) and 21 s (200 k-points) on 4 vCPUs (Intel Xeon Platinum 8259CL).", "Our DFT code, r²SCAN single point with band energies, 3 runs (8 atoms, 5×5×5 k-mesh): from 15 s (bands at 3 k-points) to 30 s (bands at 97 k-points) on 4 vCPUs (Intel Xeon), summing to 62 s.", "Our DFT code, HSE06 single point (8 atoms, 75 k-points): 71 s on 16 vCPUs (AMD EPYC).", "Our DFT code, HSE06 single point with band energies (8 atoms, 75 k-points, bands at 3 k-points): 2.0 min on 16 vCPUs (AMD EPYC).", "Our DFT code, r²SCAN single point with band energies (8 atoms, 75 k-points, bands at 4 k-points): 12 s on 4 vCPUs (AMD EPYC).", "Our DFT code, r²SCAN DFPT permittivity and Born charges with their ground state (8 atoms, 4×4×4 k-mesh): 3.4 min on 16 vCPUs (AMD EPYC).", "Our DFT code, r²SCAN DFPT Γ-point phonons with their ground state (8 atoms, 4×4×4 k-mesh): 11 min on 16 vCPUs (AMD EPYC).", "pydefect, finite-size charge corrections, 45 runs: 2 to 4 s each on 4 vCPUs, summing to 2.2 min.", "Its runs, timed or not, include those on the perfect crystal, and any on an element, but not those behind its hull of competing phases."]}}